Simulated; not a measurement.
{"title": "A matched pair for the selective deposition of HfO₂: HfCl₄, with EtOH as the inhibitor, on Cu(111) and on SiOCH", "precursor": "HfCl₄ [hafnium tetrachloride]", "inhibitor": "EtOH [ethanol]", "co-reactant": "H₂O [water]", "series": ["Selective deposition: each precursor, after EtOH [ethanol], on two surfaces. The first is bare Cu(111), and the second is methylated amorphous SiO₂ (a model of SiOCH), with 2.8 Si–CH₃ and 1.4 OH per nm²", "Selective deposition: HfCl₄ [hafnium tetrachloride], after each inhibitor, on two surfaces. The first is bare Cu(111), and the second is methylated amorphous SiO₂ (a model of SiOCH), with 2.8 Si–CH₃ and 1.4 OH per nm²", "Selective deposition: HfCl₄ [hafnium tetrachloride], after EtOH [ethanol], on two surfaces. The first is bare Cu(111), and the second is each member in turn"], "method": "Plane-wave PAW DFT, on periodic slabs. Learned potentials quenched any glass and proposed the poses and paths, and r²SCAN+rVV10 refined the lowest, so it gives the structures, bond lengths and charges. The other functionals' energies are single points on those structures, with hybrids only where the slab has a gap. A lower pose or path may exist, and only a few sorts of first reaction were searched. On a layer those were up to three sorts at what is left of the surface, and one attack on the inhibitor.", "known_errors": "Such calculations failed our test of whether they predict a measured selectivity. A kinetic rule, which we fixed beforehand, turned their energies into a call of growth on one surface, on the other, or with no selectivity. It was right for 22 of 50 published cases (44%), where always saying “no selectivity” is right for 25. Of the 25 selective cases it got 6 and had 3 backwards, and it called 9 of the other 25 selective. Where all the functionals agreed it was right for 19 of 38. On 24 further cases it got 11, as does that same guess. This tests the slabs, the energies and that rule together, and says nothing of any one energy's accuracy. The simpler comparisons of rates that are given here weren't tested themselves, and neither they nor the methods' agreement should be read as a forecast of whether or where a film grows. Each surface is one small, ideal patch, which is taken to stay as it is. A rate is that of the most reactive site that was found, however scarce, so a face with few such sites can seem as reactive as one with many. Steps, grain boundaries, dirt, later reactions, the precursor's decomposition in the gas and the growth of nuclei are left out, so a ratio of first steps' rates isn't a film's selectivity. This method's transition states missed our check against measurements: r²SCAN+rVV10 put 18 of 19, mostly of small molecules on silicon and metals, lower against the gas than experiments do, and was off by 0.38 eV on average (76% of their mean size, or 3.7 decades in a rate at 250 °C), and rev-vdW-DF2 by 0.30 eV (59%). A second check judged r²SCAN+rVV10's mean errors by pass marks that we fixed beforehand. Its measurements are mostly of small molecules, and its desorptions mostly of weakly bound ones, near 200 K. The 55 free-energy barriers to desorption from metals were 22% off, mostly too high, which passes, but is no better than guessing one value for all (rev-vdW-DF2 was 30% off, mostly too low, and misses). Without Au and Ag r²SCAN+rVV10's error is 32%, which would miss. The 31 on bare oxides and graphite were 18% off, which passes (rev-vdW-DF2 was 29% off, and misses). The 20 prefactors of desorption were 1.5 decades off, mostly too high, which only just passes, but is no better than guessing one value for all. The 16 free-energy barriers to a first reaction on metals were 26% off, mostly too low, which misses (rev-vdW-DF2 was 26% off, mostly too low, and misses). The 14 free-energy barriers to a layer's decomposition on metals were 51% off, mostly too high, which misses, and is no better than guessing one value for all (rev-vdW-DF2 was 50% off, and misses). The worst was four times too high, in a perfect layer that left its fragments no free site, and 3 more layers gave no value. The 10 chances that a precursor reacts at a collision were 4.2 decades off, too high in 8, which misses, and is no better than guessing one value for all (rev-vdW-DF2 was 4.0 decades off, too high in 8, and misses). About half of those references are our estimates from the dose that saturates a face, whereas the calculation is for its best site. The 12 chances that H₂ or CH₄ reacts at a collision with a metal were 1.6 decades off, too high in 12, which passes (rev-vdW-DF2 was 1.0 decades off, too high in 10, and passes). The 43 full layers' densities were 27% off, which misses. On metals the outcome was right for 42 of 43 molecules that react on heating, and 18 of 27 that leave whole, which misses. Another 5 of its slowest cases hadn't ended. No rate was checked for a precursor of Mo, Ru or Hf, on a native oxide, or for any precursor on a layer. The SiOCH slab may not be in its lowest form. ", "definitions": "Energies are electronic ones, in eV, with no zero-point term. A binding energy, a top and a reaction energy count from the surface and the molecule apart, and are negative where they lie lower. A reaction's top is its highest saddle, or what stands in for one, and its products may lie higher still. Its barrier is that top above the whole molecule's bound state, as it's given. No barrier was searched between that state and the gas or a path's start, so the desorption barrier is taken as the binding's size. A reaction's values are those of the site where its path was followed, and its product may lie lower at another. A table of the fastest reaction's rates takes each method's own fastest at each temperature. But on a layer each reaction's way in from the gas was followed too, and gives the top where it's the harder step. A layer's loss counts from the intact layer, with any co-reactant apart. It's that of one of the better-held molecules, so a weaker one may go sooner, and the last ones later. A method that has no value for it is given r²SCAN+rVV10's in the fates. Those and the uptakes are a freshly dosed layer's, before any co-reactant. A star marks what is bound to the surface, and ·H a molecule or ligand that has taken up a hydrogen.", "rates": {"about": "Rates are by transition-state theory, from each named method's energies on r²SCAN+rVV10's structures, with a value for each temperature. The spread is the range of the methods' logarithms. rev-vdW-DF2 and optB88-vdW are close kin, so their agreement shows little. Gases are ideal, with their translation, rigid rotation, symmetry number and spin. Calculated vibrations are r²SCAN+rVV10's harmonic ones, of the whole molecule and of the surface's light atoms that it engages. A small imaginary one counts as real, and any under 50 cm⁻¹ is raised to that. Vibrations from the clean face are r²SCAN+rVV10's harmonic ones for the same sort of state without the inhibitor, so they leave out any entropy that crowding takes. Estimated vibrations come from a rule of ours, which turns a gas's rigid motions into soft vibrations and is fitted to calculated ones, so their prefactors are only typical ones. On 919 calculated states, most of them outside that fit, it misses the free energy's thermal part by 12% on average (about 13-fold in a rate at 280 °C), and by far more with bulky ligands, so it's shifted to match a like calculated state where there is one. Every site is taken to cover 0.2 nm², to match the calculated one, to ignore its neighbours and to trap each molecule that strikes it while it's empty. Desorption follows from that by detailed balance. “At once” marks a constant over kT/h, about 10¹³ s⁻¹, where this theory fails and no spread is given. A reaction's rate is how fast an unreacted site is converted for good, if that were its only reaction. A product can fall back until its by-product leaves, or until a further step uses it up, which is assumed to take a second. Only the time that a site spends unreacted is counted, so a rate can exceed that step's. A layer's group that leaves as a molecule counts as lost only once it's in the gas. An H atom that splits off an arriving molecule on a metal is assumed not to return. The rate includes the wait for a molecule, so it can't exceed the collisions, and methods that all reach that limit may still differ on the barrier. Tunnelling, other conformers and a weakly bound molecule's free gliding are left out, so the spread isn't the whole error. These are single steps on an ideal face, and not rates of growth.", "celsius": [150, 250, 350], "pressures_Pa": {"precursor": 10, "inhibitor": 100, "co-reactant": 100}}, "surfaces": {"Cu(111)": {"is": "bare Cu(111)", "work_function_eV": {"r²SCAN+rVV10": 4.93}}, "SiOCH": {"is": "methylated amorphous SiO₂ (a model of SiOCH), with 2.8 Si–CH₃ and 1.4 OH per nm²", "note": "This is one patch of 1.5 nm² of one glass, whose sites differ from each other and from other patches'. It has strained small rings, and hollows about 5 Å deep. Its methyls are all on top, where a real low-k film also has them inside, and often pores.", "slab's_band_edges_from_the_vacuum_eV": {"r²SCAN+rVV10": {"highest_filled": -7.73, "lowest_empty": -1.43}, "HSE06-D3(BJ)": {"highest_filled": -8.57, "lowest_empty": -1.24}}}}, "precursor_on_the_clean_surfaces": {"Cu(111)": {"cell": "0.88 nm², 64 atoms before the gas, 4×4 k-points and 510 eV", "whole_molecule": {"held_by": "4 bonds between its Hf and the face's Cu and 3 bonds between its Cl and the face's Cu", "shortest_distances_Å": {"its Hf to the face's Cu": 2.51, "its Cl to the face's Cu": 2.43}, "its_most_stretched_bond": "Hf–Cl, by 8%", "bader_charge_of_the_bound_molecule_e": -0.3, "binding_energy_eV": {"r²SCAN+rVV10": -1.24, "rev-vdW-DF2": -0.72, "optB88-vdW": -0.78, "spread": "0.52 eV (42%)"}, "vibrations": "calculated", "desorption": {"log10_prefactor_per_second_at_250_C": 16.5, "log10_rate_constant_per_second": {"r²SCAN+rVV10": [3.0, 5.6, 7.4], "rev-vdW-DF2": [9.2, 10.6, 11.6], "optB88-vdW": [8.5, 10.1, 11.1], "spread": [6.2, 5.0, 4.2]}}}, "fastest_reaction_by_r²SCAN+rVV10_at_250_C": {"equation": "HfCl₄ → HfCl₃* + Cl*", "doubts": ["Some of these results are doubtful; see the notes after them."], "sort": "scission of its Hf–Cl bond", "lengths_at_its_top_Å": {"Hf–Cl, parting": 2.95}, "bader_charge_of_the_gas's_atoms_at_its_end_e": -0.21, "reaction_energy_eV": {"r²SCAN+rVV10": -1.19, "rev-vdW-DF2": -0.71, "optB88-vdW": -0.77, "spread": "0.48 eV (40%)"}, "vibrations": "calculated", "log10_prefactor_per_second_at_250_C": 12.8, "notes_on_the_results": {"doubts": ["By r²SCAN+rVV10 at 250 °C its product mostly falls back, so its rate rests on the assumed further step, and would be higher if that is quicker, as when its parts move apart on the metal or one of them desorbs."]}}}, "SiOCH": {"cell": "1.45 nm², 109 atoms before the gas, 1×1 k-points and 540 eV", "whole_molecule": {"held_by": "2 bonds between its Hf and the face's O and 1 hydrogen bond between its Cl and the face's H", "shortest_distances_Å": {"its Hf to the face's O": 2.38, "its Cl to the face's H": 2.38}, "its_most_stretched_bond": "Hf–Cl, by 6%", "bader_charge_of_the_bound_molecule_e": -0.06, "binding_energy_eV": {"r²SCAN+rVV10": -0.98, "rev-vdW-DF2": -0.8, "optB88-vdW": -1.02, "HSE06-D3(BJ)": -1.08, "ωB97M-V": -1.1, "spread": "0.30 eV (31%)"}, "vibrations": "calculated", "desorption": {"log10_prefactor_per_second_at_250_C": 16.8, "log10_rate_constant_per_second": {"r²SCAN+rVV10": [6.3, 8.3, 9.6], "rev-vdW-DF2": [8.4, 10.0, 11.1], "optB88-vdW": [5.8, 7.9, 9.3], "HSE06-D3(BJ)": [5.1, 7.3, 8.8], "ωB97M-V": [4.9, 7.2, 8.7], "spread": [3.5, 2.8, 2.4]}}}, "fastest_reaction_by_r²SCAN+rVV10_at_250_C": {"equation": "O–H* + HfCl₄ → O–HfCl₃* + HCl", "sort": "exchange of its Cl with the face's O–H", "lengths_at_its_top_Å": {"O–H, parting": 1.35, "H–Cl, forming": 1.45, "Hf–O, forming": 2.02}, "reaction_energy_with_the_by_product_in_the_gas_eV": {"r²SCAN+rVV10": -0.18, "rev-vdW-DF2": -0.17, "optB88-vdW": -0.29, "HSE06-D3(BJ)": -0.32, "ωB97M-V": -0.25, "spread": "0.15 eV (83%)"}, "the_same_with_the_product_settled_to_a_lower_form_which_the_rates_do_not_use_eV": {"r²SCAN+rVV10": -0.28, "rev-vdW-DF2": -0.26, "optB88-vdW": -0.42, "HSE06-D3(BJ)": -0.46, "ωB97M-V": -0.36, "spread": "0.20 eV (71%)"}, "desorption_barrier_of_the_by_product_eV": {"r²SCAN+rVV10": 0.34, "rev-vdW-DF2": 0.27, "optB88-vdW": 0.37, "HSE06-D3(BJ)": 0.33, "ωB97M-V": 0.35, "spread": "0.10 eV (29%)"}, "vibrations": "calculated", "log10_prefactor_per_second_at_250_C": 12.4}}}, "inhibitor_on_the_clean_surfaces": {"Cu(111)": {"cell": "0.88 nm², 64 atoms before the gas, 4×4 k-points and 540 eV", "whole_molecule": {"held_by": "1 bond between its O and the face's Cu", "shortest_distances_Å": {"its O to the face's Cu": 2.19}, "bader_charge_of_the_bound_molecule_e": 0.0, "binding_energy_eV": {"r²SCAN+rVV10": -0.65, "rev-vdW-DF2": -0.46, "optB88-vdW": -0.53, "spread": "0.19 eV (29%)"}, "vibrations": "calculated", "desorption": {"log10_prefactor_per_second_at_250_C": 15.9, "log10_rate_constant_per_second": {"r²SCAN+rVV10": [9.3, 10.6, 11.4], "rev-vdW-DF2": [11.5, 12.3, 12.9], "optB88-vdW": [10.6, 11.7, 12.3], "spread": [2.2, 1.7, 1.5]}}}, "fastest_reaction_by_r²SCAN+rVV10_at_250_C": {"equation": "EtOH → OEt* + H*, by O–H scission", "doubts": ["Some of these results are doubtful; see the notes after them."], "sort": "scission of its O–H bond", "lengths_at_its_top_Å": {"O–H, parting": 1.39}, "bader_charge_of_the_gas's_atoms_at_its_end_e": -0.89, "vibrations": "calculated", "log10_prefactor_per_second_at_250_C": 12.9, "notes_on_the_results": {"doubts": ["By r²SCAN+rVV10 at 250 °C its H could return within a second, so its rate holds only if that H is carried off.", "Its reaction energy is that of a lower form of the product, to which no way was calculated."]}}, "other_reactions": [{"equation": "EtOH → C₂H₅O* + H*, by C–H scission", "doubts": ["Some of these results are doubtful; see the notes after them."], "notes_on_the_results": {"doubts": ["Its reaction energy is that of a lower form of the product, to which no way was calculated."]}}]}, "SiOCH": {"cell": "1.45 nm², 109 atoms before the gas, 1×1 k-points and 540 eV", "whole_molecule": {"held_by": "1 hydrogen bond between its O and the face's H and 1 hydrogen bond between its H and the face's O", "shortest_distances_Å": {"its O to the face's H": 1.7, "its H to the face's O": 2.17}, "bader_charge_of_the_bound_molecule_e": 0.03, "binding_energy_eV": {"r²SCAN+rVV10": -0.77, "rev-vdW-DF2": -0.73, "optB88-vdW": -0.86, "HSE06-D3(BJ)": -0.78, "ωB97M-V": -0.77, "spread": "0.13 eV (17%)"}, "vibrations": "calculated", "desorption": {"log10_prefactor_per_second_at_250_C": 16.5, "log10_rate_constant_per_second": {"r²SCAN+rVV10": [8.6, 10.2, 11.2], "rev-vdW-DF2": [9.2, 10.6, 11.5], "optB88-vdW": [7.6, 9.3, 10.4], "HSE06-D3(BJ)": [8.6, 10.1, 11.1], "ωB97M-V": [8.6, 10.2, 11.2], "spread": [1.6, 1.3, 1.1]}}}, "fastest_reaction_by_r²SCAN+rVV10_at_250_C": {"equation": "OH* + EtOH → OEt* + H₂O", "sort": "condensation of its O–H with the face's O–H group", "lengths_at_its_top_Å": {"O–H, parting": 1.13, "Si–O, parting": 1.86, "H–O, forming": 1.32, "Si–O, forming": 1.79}, "reaction_energy_with_the_by_product_in_the_gas_eV": {"r²SCAN+rVV10": -0.18, "rev-vdW-DF2": -0.18, "optB88-vdW": -0.26, "HSE06-D3(BJ)": -0.2, "ωB97M-V": -0.22, "spread": "0.08 eV (44%)"}, "desorption_barrier_of_the_by_product_eV": {"r²SCAN+rVV10": 0.34, "rev-vdW-DF2": 0.3, "optB88-vdW": 0.35, "HSE06-D3(BJ)": 0.31, "ωB97M-V": 0.31, "spread": "0.05 eV (15%)"}, "vibrations": "calculated and estimated", "log10_prefactor_per_second_at_250_C": 11.6}, "other_reactions": [{"equation": "EtOH → OEt* + H*, by O–H scission, opening one of the face's Si–O bonds", "notes_on_the_results": {"doubts": ["At 250 °C its product mostly falls back."]}}]}}, "inhibitor_layers": {"Cu(111)": {"form": "a layer of C₂H₅O from EtOH, held by O–Cu bonds (EtOH → C₂H₅O* + ½ H₂)", "molecules_in_the_cell": 7, "molecules_per_nm2": 4.7, "height_Å": 4.3, "bonds_to_the_face": {"O–Cu": {"for_each_molecule": 3.0, "mean_Å": 2.03}}, "share_of_the_face_hidden_from_above": 0.85, "widest_opening_from_above_Å": 1.5, "widest_opening_with_one_missing_Å": 2.9, "energy_of_adding_the_first_eV": {"r²SCAN+rVV10": -0.61, "rev-vdW-DF2": -0.32, "optB88-vdW": -0.41, "spread": "0.29 eV (48%)"}, "loss_by_heat": {"equation": "C₂H₅O* → C₂H₄O + H*", "reaction_energy_with_the_by_product_in_the_gas_eV": {"r²SCAN+rVV10": 1.18, "rev-vdW-DF2": 0.93, "optB88-vdW": 1.08, "spread": "0.25 eV (21%)"}, "vibrations": "calculated", "log10_rate_per_molecule_per_second": {"r²SCAN+rVV10": [2.8, 4.9, 6.3], "rev-vdW-DF2": [3.7, 5.6, 6.9], "optB88-vdW": [3.3, 5.3, 6.6], "spread": [0.9, 0.7, 0.6]}}, "loss_by_H₂O": {"equation": "C₂H₅O* + H₂O → EtOH + OH*", "doubts": ["Some of these results are doubtful; see the notes after them."], "reaction_energy_with_the_by_product_in_the_gas_eV": {"r²SCAN+rVV10": 0.48, "rev-vdW-DF2": 0.4, "optB88-vdW": 0.47, "spread": "0.08 eV (17%)"}, "vibrations": "calculated", "log10_rate_per_molecule_per_second": {"r²SCAN+rVV10": [1.3, 2.4, 2.9], "rev-vdW-DF2": [2.3, 3.0, 3.1], "optB88-vdW": [1.5, 2.5, 3.1], "spread": [1.0, 0.6, 0.2]}, "notes_on_the_results": {"doubts": ["This is of H₂O's binding. The face has rearranged under the bound molecule, in that 2 of its Cu–O bonds parted. The binding includes that, and no barrier to it was searched for."]}}}, "SiOCH": {"doubts": ["Some of these results are doubtful; see the notes after them."], "height_Å": 2.4, "bonds_to_the_face": {"O–Si": {"for_each_molecule": 1.0, "mean_Å": 1.63}}, "hydrogen_bonds": {"the face's O–H to its O": {"for_each_molecule": 0.4, "mean_Å": 1.77}}, "share_of_the_face_hidden_from_above": 0.6, "widest_opening_from_above_Å": 4.0, "widest_opening_with_one_missing_Å": 4.1, "face's_protons_left_in_the_cell": {"O–H": 7}, "energy_of_adding_the_first_eV": {"r²SCAN+rVV10": -1.29, "rev-vdW-DF2": -1.25, "optB88-vdW": -1.39, "HSE06-D3(BJ)": -1.29, "ωB97M-V": -1.29, "spread": "0.14 eV (11%)"}, "notes_on_the_results": {"doubts": ["By r²SCAN+rVV10 this form wouldn't be taken up in 100 s at 100 Pa and then stay for a second, between 100 and 300 °C, so the layer may not form.", "Its first molecule's energy is -1.29 eV in r²SCAN+rVV10, where the separate calculation of its reactions on the clean face gave -0.85, at another site or in another pose or cell."]}}}, "precursor_on_a_full_layer": {"Cu(111)": {"note": "These take the layer as given, though r²SCAN+rVV10 doesn't show it to stay at 150 or 250 or 350 °C.", "cell": "1.48 nm², with 164 atoms in the slab and its layer, 2×2 k-points and a cutoff of 540 eV", "whole_molecule": {"held_by": "no bond or hydrogen bond, going by distances", "shortest_distances_Å": {"its Hf to an inhibitor's H": 3.22}, "height_of_its_Hf_above_the_undisturbed_layer's_highest_heavy_atom_Å": 3.3, "bader_charge_of_the_bound_molecule_e": 0.0, "binding_energy_eV": {"r²SCAN+rVV10": -0.37, "rev-vdW-DF2": -0.31, "optB88-vdW": -0.48, "spread": "0.17 eV (46%)"}, "vibrations": "estimated", "desorption": {"log10_rate_constant_per_second": {"r²SCAN+rVV10": ["at once", "at once", "at once"], "rev-vdW-DF2": ["at once", "at once", "at once"], "optB88-vdW": [12.1, 12.9, "at once"]}}}}, "SiOCH": "It wasn't calculated, since this layer isn't shown to stay at any of these temperatures, by any of the methods."}, "precursor_on_a_layer_with_one_molecule_missing": {"Cu(111)": {"note": "These take the layer as given, though r²SCAN+rVV10 doesn't show it to stay at 150 or 250 or 350 °C.", "cell": "1.48 nm², with 156 atoms in the slab and its layer, 2×2 k-points and a cutoff of 540 eV", "doubts": ["Some of these results are doubtful; see the notes after them."], "not_searched": ["No further reaction was searched, since in the learned potential the precursor reacts freely with the face itself."], "whole_molecule": {"held_by": "bonding of its Hf to an inhibitor's O, bonding of its Hf to the face's Cu and bonding of its Cl to the face's Cu", "shortest_distances_Å": {"its Cl to the face's Cu": 2.37, "its Hf to the face's Cu": 2.85, "its Hf to an inhibitor's O": 1.89}, "height_of_its_Hf_above_the_undisturbed_layer's_highest_heavy_atom_Å": -0.5, "bader_charge_of_the_bound_molecule_e": -0.17, "binding_energy_eV": {"r²SCAN+rVV10": -2.54, "rev-vdW-DF2": -2.11, "optB88-vdW": -2.31, "spread": "0.43 eV (17%)"}, "vibrations": "estimated", "desorption": {"log10_prefactor_per_second_at_250_C": 16.8, "log10_rate_constant_per_second": {"r²SCAN+rVV10": [-12.6, -7.0, -3.2], "rev-vdW-DF2": [-7.6, -2.9, 0.3], "optB88-vdW": [-9.9, -4.8, -1.3], "spread": [5.0, 4.1, 3.5]}}}, "fastest_reaction_by_r²SCAN+rVV10_at_250_C": {"equation": "HfCl₄ → HfCl₃* + Cl*", "doubts": ["Some of these results are doubtful; see the notes after them."], "sort": "scission of its Hf–Cl bond", "lengths_at_its_top_Å": {"Hf–Cl, parting": 3.41}, "reaction_energy_eV": {"r²SCAN+rVV10": -2.28, "rev-vdW-DF2": -1.78, "optB88-vdW": -1.95, "spread": "0.50 eV (22%)"}, "vibrations": "from the clean face and estimated", "log10_prefactor_per_second_at_250_C": 13.1, "notes_on_the_results": {"doubts": ["By r²SCAN+rVV10 at 250 °C its product mostly falls back, so its rate rests on the assumed further step, and would be higher if that is quicker, as when its parts move apart on the metal or one of them desorbs.", "The search moved inhibitors by up to 1.6 Å across the face, and the energies include that. No barrier to those moves was calculated, so the layer may block more than this shows."]}}, "notes_on_the_results": {"doubts": ["The search moved inhibitors by up to 1.5 Å across the face, and the energies include that. No barrier to those moves was calculated, so the layer may block more than this shows.", "Other bonds changed too, or an inhibitor was pushed up, and the energies include that."]}}, "SiOCH": "It wasn't calculated, since this layer isn't shown to stay at any of these temperatures, by any of the methods."}, "comparison": {"about": "These are calculated steps on ideal slabs, and no forecast of whether or where a film grows, even where the methods agree. A rule that we built on such steps called 22 of 50 published cases of selective deposition rightly (44%), where always saying “no selectivity” gets 25. What follows comes from the same states as the rates above. The precursor's uptake is how often an empty site gains it for at least a second. Where the bound molecule stays that long, every collision is assumed to count, less any that a calculated saddle before that state turns back. Otherwise it's the collisions times the chance of its likeliest reaction that leaves its central atom there. It has a range where a product can fall back or carry that atom off, or where the whole molecule, if it ignored its neighbours, would fill most sites but leaves within a second, as the further step that uses that state up takes a second or no time. Where r²SCAN+rVV10 has a by-product leave within that second, its calculated exit is the further step, and gives no range. By our own criterion the inhibitor stays where a lone molecule takes the layer's form within 100 s at 100 Pa, and then can't return to the gas within a second. A form that loses an H to a metal, or an acidic one to a bare metallic nitride's N or a metal's adsorbed O (whose hop to the metal is assumed), stays instead unless it's over 0.2 eV uphill in free energy, with that H adsorbed or gone as H₂ at 0.1 Pa, and always where we lack the H's energy. The layer is then taken to be complete, unless heat removes one of its molecules, or takes one over the top of a scission on a metal (other than a β hydrogen's), within a second, which may only thin it, and the precursor then has no rate. Nor has it where a form that wouldn't last crosses such a top, or loses one of two fragments other than H, sooner than it returns to the gas. Otherwise, where no form stays the surface is taken to be clean, though a few molecules may still break there, and where only another form does, whose layer wasn't calculated, the precursor has no rate. A layer is full by our own cut-off on what a further molecule gains, and a missing molecule's site is as it was before the inhibitor came. Further bonds, cross-links and reactions of a molecule's leftover ligands are left out, and only a few sorts of loss were searched. A form that has given off a by-product is assumed not to return, though on a hydroxylated oxide it might, by taking a neighbouring OH's proton.", "the_inhibitor's_fate": {"Cu(111)": {"r²SCAN+rVV10": ["reacts too slowly to stay", "thins or decomposes", "thins or decomposes"], "rev-vdW-DF2": ["reacts too slowly to stay", "doesn't stay", "doesn't stay"], "optB88-vdW": ["reacts too slowly to stay", "reacts too slowly to stay", "doesn't stay"]}, "SiOCH": {"r²SCAN+rVV10": ["has no known fate (its layer's energies and a lone molecule's disagree)", "has no known fate (its layer's energies and a lone molecule's disagree)", "doesn't stay"], "rev-vdW-DF2": ["doesn't stay by the paths that were found", "has no known fate (its layer's energies and a lone molecule's disagree)", "doesn't stay"], "optB88-vdW": ["has no known fate (its layer's energies and a lone molecule's disagree)", "has no known fate (its layer's energies and a lone molecule's disagree)", "doesn't stay"], "HSE06-D3(BJ)": ["has no known fate (its layer's energies and a lone molecule's disagree)", "has no known fate (its layer's energies and a lone molecule's disagree)", "doesn't stay"], "ωB97M-V": ["has no known fate (its layer's energies and a lone molecule's disagree)", "has no known fate (its layer's energies and a lone molecule's disagree)", "doesn't stay"]}}, "log10_of_the_precursor's_uptake_on_Cu(111)_over_that_on_SiOCH": {"without the inhibitor": {"r²SCAN+rVV10": ["-2.3 to 0.7", "-4.2 to 1.4", "-5.4 to 1.8"], "rev-vdW-DF2": ["-7.3 to 1.5", "-8.1 to 2.0", "-8.7 to 2.3"], "optB88-vdW": ["-8.0 to 0.1", "-9.0 to 0.5", "-9.5 to 1.0"], "spread": [5.7, 4.8, 4.1]}}, "at_250_C": {"the inhibitor": "By r²SCAN+rVV10, on Cu(111) the inhibitor thins or decomposes, and on SiOCH it has no known fate (its layer's energies and a lone molecule's disagree). On Cu(111) the layer's form lasts only if the H that it loses is carried off. On Cu(111) heat removes a better-held molecule of the layer in about 10^-5 s (C₂H₅O* → C₂H₄O + H*, +1.2 eV). What that leaves can differ from the calculated gap. On Cu(111) H₂O removes a better-held molecule of the layer in about 10^-2 s (C₂H₅O* + H₂O → EtOH + OH*, +0.5 eV). What that leaves can differ from the calculated gap. On SiOCH the inhibitor would react in about 10^4.2 s, so a longer dose or a slightly lower barrier would leave some of it. By rev-vdW-DF2, on Cu(111) it doesn't stay. By optB88-vdW, on Cu(111) it reacts too slowly to stay.", "without the inhibitor": "By r²SCAN+rVV10, on Cu(111) the precursor is taken up by reacting (HfCl₄ → HfCl₃* + Cl*), at about 10^-1 s⁻¹, or at about 10^4 s⁻¹ if that product, which can fall back, is used up at once. On SiOCH the precursor is taken up by reacting (O–H* + HfCl₄ → O–HfCl₃* + HCl), at about 10^3 s⁻¹. Its calculated uptake is left undecided between the two by all 3 methods."}}, "run_times": {"about": "Measured hours of all the calculations that this pair draws on, most of which other records share. A card is a GPU.", "programs": ["dft", "dft", "PET-MAD-S 1.6.0", "dft-python", "simple-dftd3 1.7"], "r²SCAN+rVV10": {"core_hours": 893.21}, "rev-vdW-DF2": {"core_hours": 184.47}, "optB88-vdW": {"core_hours": 174.34}, "HSE06-D3(BJ)": {"core_hours": 0.24, "card_hours": 0.09}, "ωB97M-V": {"core_hours": 0.48, "card_hours": 0.17}, "searches, and other runs": {"core_hours": 736.97, "card_hours": 0.23}}}